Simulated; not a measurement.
{"formula": "ZrTi2Ni9", "space_group": "R3m", "property": "orbital make-up of the electronic states", "method": {"name": "r²SCAN, with Löwdin's projections of the states", "program": "our DFT code", "known_error": "In our tests on 61 crystals, our DFT code and VASP agreed within 0.05 eV on a centre and 1 point on a share nine times in ten, but another choice of orbitals often changes a share by 10 to 60% of itself, and typically moves a centre by 0.1 eV, or by 0.3 for an early metal's d and 0.7 for a metal's p."}, "notes": ["Our DFT code projects the states on free atoms' orbitals, made orthogonal by Löwdin's method, and our own script averages over energy, so counts and shares are approximate.", "A shell's centre is the mean energy of the middle 80% of its filled states, over all its element's atoms, and its marks are the means around their 10% and 90% points. Its count includes its share of the bonds, so a formally empty shell has one too.", "Energies are from the Fermi level, and states are counted down to −12 eV, or −17 for Zr 4d and Ti 3d. A shell may have gaps between its marks, so its centre is a mean and needn't be a level. Weight in a distant band can pull a mark far out, and the centre too.", "Densities of states are of both spins, and are converged to about 5%, except beside narrow peaks and in dips. Those at the Fermi level are averaged over about 0.1 eV, so beside a steep edge they take in its tail.", "The rest of the states lies in shells that aren't named, such as most elements' outer s, or in no orbital, as between the atoms. Most metals' empty p shells aren't projected on, so their neighbours' counts and shares take in part of that weight."], "structure": {"cell": {"a": 5.124, "c": 18.792}, "sites": [["Zr", "3a", 0, 0, 0], ["Ti", "3a", 0, 0, 0.2198], ["Ti", "3a", 0, 0, 0.4375], ["Ni", "9b", 0.1585, 0.8415, 0.778], ["Ni", "9b", 0.1631, 0.8369, 0.5511], ["Ni", "9b", 0.1733, 0.8267, 0.33]], "relaxed_in": "r²SCAN", "starting_structure": "a calculated one from the Materials Project"}, "values": {"filled_shells": {"Zr 4d": {"electrons_per_atom": 3.4, "centre_eV": -3.44, "lower_mark_eV": -5.1, "upper_mark_eV": -1.3}, "Ti 3d": {"electrons_per_atom": 2.9, "centre_eV": -2.8, "lower_mark_eV": -4.7, "upper_mark_eV": -1.1}, "Ni 3d": {"electrons_per_atom": 8.8, "centre_eV": -2.32, "lower_mark_eV": -3.9, "upper_mark_eV": -1.0}}, "states_at_the_fermi_level_per_eV_per_atom": 0.29, "mean_states_per_eV_per_atom_in_ranges_from_the_fermi_level": {"−1.5 to 0 eV": 1.21, "−0.3 to 0 eV": 0.11, "0 to 0.3 eV": 0.38, "0 to 1.5 eV": 0.93}, "shares_at_the_fermi_level_percent": {"Ni 3d": 62, "Ti 3d": 13, "Zr 4d": 4, "the rest": 21}, "states_at_the_fermi_level_per_eV_per_atom_of_its_element": {"Zr 4d": 0.15, "Ti 3d": 0.23, "Ni 3d": 0.24}}, "ground_state": {"method": "r²SCAN", "program": "our DFT code", "energy_above_hull_meV_per_atom": 19, "magnetic_order": "none"}, "notes_on_the_results": {"notes": ["Within 1.5 eV of the Fermi level the density of states, per eV and atom and averaged over about 0.1 eV, is highest (2.48) at −1.25 eV. Within 1.5 eV of the Fermi level it is lowest (0.075) at −0.20 eV."]}, "run_times": {"this_property": ["Our DFT code, r²SCAN single point with density of states (12 atoms, 8×8×8 k-mesh, 15×15×15 k-mesh for the density of states): 1.7 min on 16 vCPUs (Intel Xeon)."]}}